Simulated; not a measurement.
{"formula": "Hf2TiNi3PdAs4", "space_group": "Pm", "property": "relaxed structure and formation energy", "method": {"name": "r²SCAN", "program": "dft", "known_error": "On compounds other than oxides and halides in our tests, it missed measured formation enthalpies by 0.06 eV per atom and volumes by 1.6% on average. Its competing phases and elements may have used any of our builds. Put on one zero, their energies agreed within 0.13 meV per atom in nine of ten, but about one magnetic run in fifty ended in another state."}, "notes": ["A learned potential took the relaxation's first steps, and DFT finished it. No distortion of lower symmetry was looked for, except any that an order of spins or orbitals brings, so the crystal may be unstable against one.", "The values with spin–orbit coupling rest on a further run, with no atom moved. All the others leave it out.", "The hull is built from a list of measured and predicted phases of these elements, in the same method. Most of those were relaxed by a learned potential and then loosely by DFT, which in a few left the potential's cell as it was.", "In our tests the cohesive energies of 22 transition metals missed by 0.4 eV per atom on average, and a compound carries its elements' errors in proportion.", "The states at the Fermi level are averaged over about 0.1 eV.", "A label such as Hf1 counts that element's sites, in the structure's order.", "The formation energy is relative to hcp Hf, ω-Ti (lower in r²SCAN than its usual form), ferromagnetic fcc Ni, fcc Pd (ferromagnetic in r²SCAN, unlike the real metal; the moments lower that metal by about 10 meV per Pd atom) and black As (not its usual form).", "Our list of phases has no other structure of this formula, so none was compared."], "values": {"formation_energy_eV_per_atom": -0.786, "energy_above_hull_meV_per_atom": 16, "cohesive_energy_eV_per_atom": 5.05, "band_gap_eV": 0.0, "states_at_fermi_level_per_eV_per_atom": 0.13, "unenhanced_sommerfeld_coefficient_mJ_per_K2_per_mol_of_atoms": 0.31, "density_g_per_cm3": 9.43, "volume_Å3_per_atom": 15.8, "magnetic_order": "none", "formation_energy_with_spin_orbit_eV_per_atom": -0.784, "band_gap_with_spin_orbit_eV": 0.0, "states_at_fermi_level_with_spin_orbit_per_eV_per_atom": 0.13, "dimensions_of_bonding": 3, "is_polar": true, "nearest_neighbours_Å": {"Ni–As": 2.34, "Pd–As": 2.49, "Ti–As": 2.5, "Hf–As": 2.7}, "neighbours": {"Hf1": "5 As (2 at 2.70, 1 at 2.84 and 2 at 2.86 Å), 4 Ni (1 at 2.70, 2 at 2.82 and 1 at 3.06 Å), 2 Pd at 2.91 Å, 2 Ti at 3.29 and 3.35 Å and 2 Hf at 3.38 Å [1 more As at 3.64 Å]", "Hf2": "5 As (2 at 2.72, 1 at 2.73 and 2 at 2.78 Å), 5 Ni (1 at 2.72, 2 at 2.80 and 2 at 2.91 Å), 1 Pd at 3.08 Å and 2 Hf at 3.38 Å [1 more As at 3.42 Å]", "Ti": "5 As (1 at 2.50, 2 at 2.62 and 2 at 2.70 Å), 4 Ni (1 at 2.88, 2 at 3.01 and 1 at 3.07 Å), 2 Pd at 2.92 Å and 2 Hf at 3.29 and 3.35 Å", "Ni1": "4 As (1 at 2.38, 2 at 2.43 and 1 at 2.51 Å), 2 Pd at 2.80 Å, 1 Ti at 2.88 Å and 3 Hf (2 at 2.91 and 1 at 3.06 Å)", "Ni2": "4 As (2 at 2.34, 1 at 2.36 and 1 at 2.50 Å), 2 Ni at 2.60 Å, 3 Hf (1 at 2.70 and 2 at 2.80 Å) and 1 Ti at 3.07 Å [NiAs₄ tetrahedron, angles 104 to 117°]", "Ni3": "4 As (1 at 2.39, 2 at 2.45 and 1 at 2.47 Å), 2 Ni at 2.60 Å, 3 Hf (1 at 2.72 and 2 at 2.82 Å) and 2 Ti at 3.01 Å [NiAs₄ tetrahedron, angles 101 to 114°]", "Pd": "4 As (2 at 2.49, 1 at 2.52 and 1 at 2.57 Å), 2 Ni at 2.80 Å, 3 Hf (2 at 2.91 and 1 at 3.08 Å) and 2 Ti at 2.92 Å", "As1": "4 Ni (1 at 2.38, 2 at 2.45 and 1 at 2.50 Å), 1 Ti at 2.50 Å and 2 Hf at 2.78 Å", "As2": "2 Ni at 2.36 and 2.51 Å, 2 Pd at 2.49 Å and 3 Hf (2 at 2.72 and 1 at 2.84 Å)", "As3": "3 Ni (1 at 2.39 and 2 at 2.43 Å), 1 Pd at 2.52 Å, 2 Ti at 2.70 Å and 3 Hf (2 at 2.70 and 1 at 2.73 Å)", "As4": "3 Ni (2 at 2.34 and 1 at 2.47 Å), 1 Pd at 2.57 Å, 2 Ti at 2.62 Å and 2 Hf at 2.86 Å"}, "shortest_distances_of_other_pairs_Å": {"Ti–Ti": 3.79, "Pd–Pd": 3.79}, "lowest_mixture_of_other_formulas": [{"formula": "Hf3Ni3As4", "space_group": "I-43d", "share_of_atoms": 0.498, "formation_energy_eV_per_atom": -0.851, "structure_is_from": "Alexandria"}, {"formula": "Ti3Ni4As4", "space_group": "Pm", "share_of_atoms": 0.333, "formation_energy_eV_per_atom": -0.76, "structure_is_from": "OQMD"}, {"formula": "HfPd5As", "space_group": "P4/mmm", "share_of_atoms": 0.084, "formation_energy_eV_per_atom": -0.684, "structure_is_from": "Alexandria"}, {"formula": "Hf3Pd4As4", "space_group": "Pm", "share_of_atoms": 0.075, "formation_energy_eV_per_atom": -0.847, "structure_is_from": "OQMD"}, {"formula": "NiPd2As2", "space_group": "Ibam", "share_of_atoms": 0.01, "formation_energy_eV_per_atom": -0.381, "structure_is_by_analogy": true}], "energy_above_that_mixture_meV_per_atom": 16}, "structure": {"cell": {"a": 6.348, "b": 3.786, "c": 7.234, "beta": 90.7}, "sites": [["Hf", "1a", 0, 0, 0], ["Hf", "1b", 0.0702, 0.5, 0.6185], ["Ti", "1a", 0.5072, 0, 0.1349], ["Ni", "1a", 0.3862, 0, 0.7504], ["Ni", "1a", 0.9173, 0, 0.3655], ["Ni", "1b", 0.1642, 0.5, 0.252], ["Pd", "1b", 0.6832, 0.5, 0.8716], ["As", "1a", 0.3049, 0, 0.4287], ["As", "1a", 0.7674, 0, 0.6622], ["As", "1b", 0.2951, 0.5, 0.9432], ["As", "1b", 0.7762, 0.5, 0.2188]], "relaxed_in": "r²SCAN", "before_relaxation": {"source": "a calculated one from the Open Quantum Materials Database", "space_group": "Pm", "cell": {"a": 6.352, "b": 3.806, "c": 7.299, "beta": 90.54}, "sites": [["Hf", "1a", 0, 0, 0], ["Hf", "1b", 0.0731, 0.5, 0.6189], ["Ti", "1a", 0.5075, 0, 0.1327], ["Ni", "1a", 0.3873, 0, 0.7498], ["Ni", "1a", 0.9179, 0, 0.3658], ["Ni", "1b", 0.1677, 0.5, 0.2526], ["Pd", "1b", 0.6852, 0.5, 0.8713], ["As", "1a", 0.3109, 0, 0.4288], ["As", "1a", 0.7677, 0, 0.6617], ["As", "1b", 0.2957, 0.5, 0.9434], ["As", "1b", 0.7746, 0.5, 0.2196]]}}, "notes_on_the_results": {"notes": ["Through its 5 As, Hf1 shares edges with 4 Hf, 2 Ti, 4 Ni and 2 Pd, and corners with 4 Ti, 6 Ni and 2 Pd. Through its 5 As, Hf2 shares edges with 4 Hf, 5 Ni and 1 Pd, and corners with 4 Ti, 5 Ni and 3 Pd. Through its 5 As, Ti shares edges with 2 Hf, 2 Ti, 4 Ni and 2 Pd, and corners with 8 Hf and 8 Ni. Through its 4 As, Ni1 shares edges with 3 Hf, 1 Ti and 2 Pd, and corners with 5 Hf, 3 Ti and 8 Ni (Ni–As–Ni 103 to 129°). Through its 4 As, Ni2 shares edges with 3 Hf, 1 Ti and 2 Ni, and corners with 3 Hf, 3 Ti, 4 Ni (Ni–As–Ni 108 to 129°) and 4 Pd. Through its 4 As, Ni3 shares edges with 3 Hf, 2 Ti and 2 Ni, and corners with 3 Hf, 2 Ti, 6 Ni (Ni–As–Ni 101 to 129°) and 2 Pd. Through its 4 As, Pd shares edges with 3 Hf, 2 Ti and 2 Ni, and corners with 5 Hf, 6 Ni and 2 Pd (Pd–As–Pd 99°).", "No lower state came from starting with parallel or opposed spins.", "It has no gap, as the valence and conduction bands overlap, by at least 0.22 eV.", "With spin–orbit coupling it has no gap, as the valence and conduction bands overlap by at least 0.19 eV. Without it there is none, as they overlap by at least 0.22 eV. The two overlaps come from different k-points, so a change in them needn't all be the coupling's."]}, "run_times": {"relaxation_and_ground_state": ["The learned potential PET-OMat, first guess at the structure, which DFT may not use (11 atoms): 7 s on 4 vCPUs (AMD EPYC).", "r²SCAN single point, 4 runs (11 atoms): from 24 s (48 k-points, spin-polarised) to 29 s (192 k-points, light settings) on 4 vCPUs (AMD EPYC), summing to 1.7 min.", "r²SCAN single point, 8 runs: from 15 s (11 atoms, 192 k-points, spin-polarised, light settings) to 43 s (22 atoms, 96 k-points, spin-polarised, light settings) on 16 vCPUs (AMD EPYC), summing to 4.0 min.", "r²SCAN relaxation (11 atoms, 216 k-points, 5 steps): 35 s on 16 vCPUs (AMD EPYC).", "r²SCAN single point with band energies, 3 runs (11 atoms, 252 k-points): from 16 s (bands at 30 k-points) to 76 s (bands at 1,166 k-points) on 16 vCPUs (AMD EPYC), summing to 2.1 min.", "r²SCAN single point with band energies (11 atoms, 252 k-points, bands at 10 k-points): 43 s on 4 vCPUs (AMD EPYC).", "r²SCAN single point with density of states (11 atoms, 96 k-points, 768-point k-mesh for the density of states): 19 s on 16 vCPUs (AMD EPYC).", "r²SCAN+SOC single point with density of states (11 atoms, 96 k-points, 768-point k-mesh for the density of states): 80 s on 16 vCPUs (AMD EPYC).", "r²SCAN+SOC single point with band energies (11 atoms, 96 k-points, bands at 14 k-points): 31 s on 16 vCPUs (AMD EPYC).", "Together these used 2.5 vCPU-hours."]}}